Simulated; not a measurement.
{"formula": "BaPdZn", "space_group": "P-6m2", "property": "optical response and colour of a metal", "method": {"name": "r²SCAN", "program": "dft", "known_error": "In our tests on 21 metals, its reflectance near 633 nm missed the measured one by 4 percentage points in the median, but by 19 to 28 in copper, TiN and AuAl₂, and in an earlier test by 38 in VN."}, "notes": ["The spectrum is that of independent particles, without local fields or spin–orbit coupling. The free electrons' damping isn't calculated, but taken as 0.1 eV. The transitions between bands are smeared by 0.1 eV, and their lifetimes, which would smooth peaks and dips, are left out.", "A reflectance is a flat surface's at normal incidence, and the colour is that of its mirror reflection in daylight. They and ε are means over polarisations. The film is free-standing and has that mean ε, and the sunlight is AM1.5G. The sphere is far smaller than the wavelength, and a value for a range is a mean over photon energy. The dip is the lowest clear local minimum from 390 to 750 nm, and its place is only rough.", "The lowest plasmon is taken as the first energy at which ε₁ rises through zero with an ε₂ under 2, or under 5 if that zero is sharp. The strongest peak of energy loss can lie far higher."], "caution": "The crystal's structure or ground state is in some doubt; see the notes after the results.", "structure": {"cell": {"a": 4.46, "c": 4.635}, "sites": [["Ba", "1a", 0, 0, 0], ["Pd", "1d", "1/3", "2/3", 0.5], ["Zn", "1f", "2/3", "1/3", 0.5]], "relaxed_in": "r²SCAN", "starting_structure": "a calculated one from the Alexandria database"}, "values": {"unscreened_plasma_energy_of_free_electrons_eV": 4.0, "least_unscreened_plasma_energy_over_polarisations_eV": 3.28, "polarisation_of_plasmon_and_onset": "across c", "lowest_plasmon_eV": 6.2, "interband_onset_eV": null, "reflectance_percent": {"450 nm": 44, "550 nm": 55, "633 nm": 56, "650 nm": 55}, "permittivity_at_633_nm": {"ε1": -5.9, "ε2": 15}, "dip_in_reflectance": {"wavelength_nm": 430, "reflectance_percent": 40}, "interband_ε2": {"0.5 eV": 33, "0.75 eV": 32, "1 eV": 22, "1.25 eV": 20, "1.5 eV": 18, "2 eV": 14, "3 eV": 7.8, "5 eV": 2.0}, "plasmonic_quality_−ε1/ε2_at_633_nm": 0.39, "colour_CIELAB": {"L*": 79, "a*": -2, "b*": 9, "C*": 9}, "sunlight_absorbed_by_an_opaque_piece_percent": 45, "daylight_through_a_10_nm_film_percent": 37, "width_of_hyperbolic_range_eV": 0.04, "absorption_of_a_small_sphere_in_water_um2_per_um3": {"400 to 700 nm": 25, "700 to 1350 nm": 7.4}, "mean_interband_ε2_from_800_to_2500_nm": 25}, "ground_state": {"method": "r²SCAN", "program": "dft", "energy_above_hull_meV_per_atom": 7, "magnetic_order": "none"}, "notes_on_the_results": {"notes": ["The free electrons' plasma energy is 4.00 eV (4.3 across c and 3.3 along c). The plasmon is given for light polarised across c, where the crystal conducts best. With the transitions between bands, the lowest plasmon lies at 6.20 eV, where that polarisation's ε₁ rises through zero and ε₂, with the free electrons' part, is 1.2. By axis, the lowest plasmons are: 6.20 eV across c and 4.85 eV (a zero at 1.16 eV is too damped) along c.", "Up to 8 eV, the mean ε₂ of the transitions between bands has local peaks of 33 at 0.6 eV, 8.8 at 3.4 eV and 3.0 at 6.1 eV. For light polarised across c, the ε₂ of the transitions between bands is already over 1 at 0.3 eV, the lowest energy that is looked at, so no onset is given. A clear window, in which it stays under 1 just above the plasmon, is looked for only where the plasmon lies under 5 eV.", "At 633 nm, by axis, ε is −9.6 + 18i across c and 1.6 + 9.3i along c. Depending on the polarisation, it reflects 64% across c and 38% along c, a contrast of 26 points.", "The absorption of a small sphere of it in water has no strong, clear peak between 0.5 and 5 eV, but rises to 145 μm² per μm³ by 5 eV. The sphere's plasmon needs ε₁ near −3.5 and a small ε₂.", "From 1.16 eV to 3.54 eV, ε₁ is negative for one polarisation and positive for another, and that is the widest of several such stretches. But to count as hyperbolic it has to be larger in size than ε₂ in both, and no such range is 0.05 eV wide. Within that stretch it comes nearest at 2.36 eV, where ε is −7.6 + 8.9i across c and 3.8 + 8.5i along c.", "The remaining notes are on the crystal's structure and ground state.", "The crystal lies 7 meV per atom above another structure of this formula, one from OQMD in space group P6_3/mmc."]}, "run_times": {"this_property": ["r²SCAN single point with independent-particle optics (3 atoms, 10×10×10 k-mesh, 54 bands, k·p interpolation between the k-points): 31 s on 4 vCPUs (AMD EPYC)."]}}